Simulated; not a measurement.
{"formula": "Ru2GeSi", "space_group": "P4/mmm", "property": "Mössbauer parameters", "of": {"nucleus": "99Ru"}, "method": {"name": "r²SCAN", "program": "dft", "known_error": "In our tests its isomer shifts missed 11 measured ones by 0.06 mm/s on average, of a range of 1.9."}, "notes": ["The parameters are for atoms at rest. Velocities are for the γ ray of 89.4 keV. The coupling is eQVzz, for the excited level's tabulated quadrupole moment Q of +231 mb (Stone, IAEA, INDC(NDS)-0833, 2021).", "The isomer shift is against Ru metal, from the density at the nucleus by a straight line that is fitted to the measured shifts of 11 sites. Four of those are complex ions, which we calculated in salts of our own choice. We haven't compared this nucleus's calculated couplings with measured ones.", "Where the asymmetry is near 1, the signs and Vzz's axis say little."], "structure": {"cell": {"a": 4.191, "c": 2.962}, "sites": [["Ru", "2e", 0, 0.5, 0.5], ["Ge", "1a", 0, 0, 0], ["Si", "1c", 0.5, 0.5, 0]], "relaxed_in": "r²SCAN", "starting_structure": "a calculated one from the Alexandria database"}, "values": {"sites": {"Ru": {"isomer_shift_mm_per_s": -0.55, "quadrupole_coupling_mm_per_s": 0.05, "Vzz_1e21_V_per_m2": 0.7, "asymmetry": 0.85, "Vzz_axis": "at right angles to c"}}}, "ground_state": {"method": "r²SCAN", "program": "dft", "energy_above_hull_meV_per_atom": 61, "magnetic_order": "none"}, "notes_on_the_results": {"notes": ["By Löwdin's projections, Ru's d orbitals hold 7.57 electrons, and dxy + dx²−y² − (dxz + dyz)/2 − dz² is 0.00, with z along the axis of Vzz. These counts move charge from anions to cations, so they compare only between sites with like neighbours, and to about 0.03 electron. A positive imbalance makes Vzz more positive, but uneven p orbitals, which aren't counted, often outweigh it."]}, "run_times": {"this_property": ["r²SCAN single point with electric field gradients (4 atoms, 18,772 k-points): 8 s on 16 vCPUs (AMD EPYC).", "r²SCAN single point with electric field gradients (4 atoms, 7,448 k-points): 32 s on 4 vCPUs (Intel Xeon).", "r²SCAN single point (4 atoms, 3,872 k-points): 20 s on 4 vCPUs (Intel Xeon).", "Together these used 5.6 vCPU-minutes."]}}